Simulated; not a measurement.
{"fragment": "CH3", "formula": "CH3", "covered_by": "Ir*, 16 in the cell, or 15.6 a nm²", "face": "IrAl(110)", "about": "Part of a network of reactions for the thermal atomic layer deposition of IrAl on itself. The slab was cut from the crystal at rev-vdW-DF2's lattice (a = 3.006 Å), and is 6.5 Å thick, with its lowest 50% of atoms held and Al and Ir outermost. In rev-vdW-DF2 it had the lowest surface energy, by only 1 to 3%, of 8 endings of 5 low-index faces that aren't polar, each in its smallest cell, at chemical potentials midway between those of the film's equilibria with its two neighbouring solids. In rev-vdW-DF2's tests of this slab with Cl, CO and an adatom, a finer k-mesh than the energies' moved an energy of adsorption by up to 0.04 eV (2.2%), a wider cell (where the site was the same) by 0.02 eV (1.0%), and more held layers by 0.08 eV (4.1%), where the percentages are of those energies' mean size.", "method": "Plane-wave PAW DFT in our DFT code. rev-vdW-DF2 made the structures and vibrations, from starts that learned potentials proposed, and r²SCAN+rVV10, optB88-vdW and RPBE are single points on those structures. optB88-vdW is close kin to rev-vdW-DF2, so their agreement shows little. RPBE has no dispersion, so it binds large fragments too weakly, to the slab and to each other. A star marks what is adsorbed. Energies are electronic, with no zero-point energy unless they say so. PET-MAD ran with D3 dispersion. The slab is Al32Ir32, with its lowest 32 atoms held, in a cell of 1.02 nm² by 25 Å, with a dipole correction. Its k-mesh is 2×2 shifted for structures and 3×3 for energies, which are extrapolated from a Gaussian smearing of 0.2 eV. Each energy had a search for lower electronic states. rev-vdW-DF2's also tested for a magnet, and the other methods have spin only where it found one. In a bond or a structure the slab's atoms are marked (s) and the layer's (l), and z is from the slab's highest atom under the layer alone. Atoms count as bonded within 1.22 times the sum of their covalent radii plus 0.1 Å, and hollows of different stacking aren't told apart. Wavenumbers are with the slab held still, so by the reduced mass the stretch of a bond to one of its atoms is too low, by up to about half where that atom is much the lighter. The layer is held still too, so the stretch of a heavy atom's bond to one of its light atoms can be several times too low. The layer serves as the surface. Its atoms stay near their places in the lowest arrangement found in which all touch the slab, and none of the slab's moves by over about 1.8 Å. Each energy is taken against that layer alone. Whatever the equation names is added to the whole layer. Whether such a layer would form, or last at a process's temperature, isn't tested here.", "the_layer_alone_in_rev-vdW-DF2": {"copies_by_their_bonds": {"Ir to 1 Al and 2 Ir": 4, "Ir to 2 Al and 2 Ir": 4, "Ir to 2 Al and 1 Ir": 4, "Ir to 1 Al and 1 Ir": 4}, "contacts_of_bonding_length_between_copies": {"Ir–Ir": 44}}, "known_errors": ["Against 9 binding energies of H, O and small molecules on Ru, Rh and Ir, derived from measurements, the mean absolute error was 0.33 eV (29% of the mean size) in rev-vdW-DF2, 0.49 (43%) in r²SCAN+rVV10, 0.33 (29%) in optB88-vdW and 0.29 (25%) in RPBE. In rev-vdW-DF2, all of them were too strong. RPBE's error is mostly that of NH₃ and two alkanes, which it binds too weakly or not at all. In rev-vdW-DF2, 7 differences between them of over 0.2 eV (0.61 on average) were 25% off, and 100% had the right sign. So rev-vdW-DF2 missed our pass mark (0.2 eV and 25%, with differences under 50% off and 85% right in sign). Trends between faces are barely tested. No measured case had a halogen, a precursor or a large ligand, or was on Mo or a compound.", "That check is of clean faces. Among spectators only two values were checked, water's binding among O on Ru and CO's barrier to burning among O on Rh (with 0.44 of a layer, against the measured 0.5), and the mean absolute error was 0.18 eV (20% of the mean size) in rev-vdW-DF2, 0.33 (37%) in r²SCAN+rVV10, 0.18 (21%) in optB88-vdW and 0.27 (30%) in RPBE. These are too few for a pass.", "A lower arrangement may exist. A fragment that is no step's reactant has seldom had such a start.", "Of 161 random states and tops on covered faces, a search twice as long from another seed found one lower by over 0.1 eV for 29 (18%), by 1.12 eV at most, and only a higher one for 25. It found one for 1 of the 2 that had none.", "In 14 random cases with no spin in the narrower cells, VASP's r²SCAN+rVV10 gave the saddles' heights over their two ends within 0.008 eV of this program's on average (1.0% of their mean size), and 0.04 eV at worst."], "search": "The learned potential PET-MAD relaxed 32 starts, and then 16 changes to the lowest. Another learned potential relaxed the lowest again, with more starts. DFT relaxed 5 of the proposed structures.", "reaction": "CH3(g) → CH3*", "its_energy_eV": {"covered": {"rev-vdW-DF2": -2.43, "r²SCAN+rVV10": -2.31, "optB88-vdW": -2.47, "RPBE": -2.0, "range": "0.47 eV, 20% of their mean size (0.16 eV without RPBE)", "signs": "agree"}, "clean": {"rev-vdW-DF2": -2.04, "r²SCAN+rVV10": -1.93, "optB88-vdW": -1.99, "RPBE": -1.58}}, "rise_from_the_clean_face_eV": {"rev-vdW-DF2": -0.38, "r²SCAN+rVV10": -0.38, "optB88-vdW": -0.48, "RPBE": -0.43, "range": "0.10 eV, 24% of their mean size (0.10 eV without RPBE)", "signs": "agree"}, "in_rev-vdW-DF2": {"bonded": "C to 1 Ir", "bonded_on_the_clean_face": "C to 1 Ir", "bonds_to_the_slab_Å": {"C1–Ir(l)": [2.06]}, "own_bonds_Å": {"C1–H2": 1.1, "C1–H3": 1.1, "C1–H4": 1.1}, "bader_charge_e": -0.08, "bader_charges_e": {"C1": -0.14, "H2": 0.02, "H3": 0.02, "H4": 0.02}, "work_function_eV": {"the_layer_alone": 5.6, "with_it": 5.35}, "wavenumbers_cm-1": "73 96 109 516 725 739 1182 1374 1375 2914 3000 3009", "structure_Å": "C1 0.00 0.00 4.48; H2 -0.11 1.06 4.76; H3 0.96 -0.39 4.85; H4 -0.83 -0.59 4.90; Ir(l) -0.06 -0.17 2.43"}, "doubts": ["Some of these results are doubtful; see the notes after them."], "notes_on_the_results": {"doubts": ["In rev-vdW-DF2 1 of 5 starts of CH3* didn't stay as they were. The lowest of those became CH2* + H*, 0.34 eV below the given state, which may be short-lived."]}, "run_times": ["a search for a fragment's layers with the learned potential PET-MAD (84 atoms): 1,103 s on 16 vCPUs (AMD EPYC).", "anneals by molecular dynamics, and relaxations with a learned potential, and not DFT (80 atoms): 140 s on one shared H100.", "relaxations with a learned potential, and not DFT, 2 runs (80 to 84 atoms): 1 to 4 s each on one shared H100.", "rev-vdW-DF2 relaxation of a slab in our DFT code, 8 runs (80 to 84 atoms): 63 to 563 s each on 16 vCPUs (AMD EPYC, Intel Xeon).", "rev-vdW-DF2 single point on a slab in our DFT code, with a search for lower electronic states, 4 runs (80 to 84 atoms): 41 to 529 s each on 16 vCPUs (AMD EPYC, Intel Xeon).", "a search for a fragment's poses with the learned potential PET-MAD (84 atoms): 84 s on 16 vCPUs (AMD EPYC).", "r²SCAN+rVV10 single point on a slab in our DFT code, with a search for lower electronic states, 2 runs (80 to 84 atoms): 112 to 271 s each on 16 vCPUs (AMD EPYC, Intel Xeon).", "optB88-vdW single point on a slab in our DFT code, with a search for lower electronic states, 2 runs (80 to 84 atoms): 47 to 170 s each on 16 vCPUs (AMD EPYC, Intel Xeon).", "RPBE single point on a slab in our DFT code, with a search for lower electronic states, 2 runs (80 to 84 atoms): 39 to 82 s each on 16 vCPUs (AMD EPYC, Intel Xeon).", "rev-vdW-DF2 force constants of an adsorbate by finite differences in our DFT code (84 atoms): 417 s on 16 vCPUs (AMD EPYC)."]}